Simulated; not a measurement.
{"formula": "MgIrF6", "space_group": "R-3", "property": "band gap and magnetic moments under pressure", "method": {"name": "r²SCAN, from cells of slightly less and more volume with the shape and atoms relaxed, at 0 K", "program": "The DFT code (and the DFT code for the ground state's spin–orbit coupling)", "known_error": "In our tests of r²SCAN on nine mostly stiff crystals without moments, the gap's dE/d ln V was on average 1.0 eV from the measured one and its dE/dP 7 meV per GPa, though a soft crystal's error per GPa can be many times that, and those tests say nothing of a magnet's slopes."}, "notes": ["The slopes leave out spin–orbit coupling, which can change them.", "The remaining notes are on the crystal's structure and ground state.", "The magnetic orders were compared without spin–orbit coupling, which is strong on Ir, and can change which is lowest.", "r²SCAN can choose the wrong magnetic order, or give one to a crystal that really has none."], "caution": "Some of these results are doubtful; see the notes after them.", "structure": {"cell": {"a": 5.025, "c": 13.673}, "sites": [["Mg", "3a", 0, 0, 0], ["Ir", "3b", 0, 0, 0.5], ["F", "18f", 0.0059, 0.3696, 0.2498]], "relaxed_in": "r²SCAN", "starting_structure": "a calculated one, made by putting other elements into a structure from the Materials Project or the Crystallography Open Database and relaxing it with the learned potential PET-OMat"}, "values": {"gap_slope_with_pressure_meV_per_GPa": 5.6, "gap_slope_with_log_volume_eV": -0.16, "least_direct_gap_slope_with_log_volume_eV": 0.28, "log_moment_slope_with_log_volume": 0.02, "hydrostatic_bulk_modulus_GPa": 28.6}, "ground_state": {"method": "r²SCAN", "program": "The DFT code, and the DFT code for spin–orbit coupling, in r²SCAN's locally collinear form", "energy_above_hull_meV_per_atom": 0, "band_gap_eV": 0.48, "band_gap_with_spin_orbit_eV": 0.72, "magnetic_order": "ferromagnetic", "kind_of_order_is_decided_in_this_method": false}, "notes_on_the_results": {"notes": ["With 2% less and more volume (steps of 0.02 in ln V), and the shape and atoms relaxed, in the same magnetic order, the pressure changes by +0.62 and −0.52 GPa, which is a bulk modulus of 28.6 GPa. Each 1% of volume changes a by 0.52% and c by −0.03%.", "The r²SCAN gap changes by +3 meV when squeezed and by −3 meV when stretched, so dE/d ln V is −0.16 eV and dE/dP is 5.6 meV per GPa.", "The least direct gap changes by −6 meV when squeezed and by +5 meV when stretched, so its dE/d ln V is 0.28 eV and its dE/dP is −9.9 meV per GPa.", "The integral of the spin density's size, which is 0.14 μB per atom, changes by −0.03% when squeezed and by +0.03% when stretched, so d ln m/d ln V is 0.02. The net moment doesn't change.", "A slope of under 1 eV in the volume is within the method's error, so even its sign is unsure.", "The remaining notes are on the crystal's structure and ground state.", "The magnetic order is undecided, since the lowest states are too close to rank with confidence.", "The gap depends on the order: in r²SCAN and on the same k-points, another state, with opposed spins and no net moment, has a gap that is 0.06 eV wider.", "Without a U, the gap in r²SCAN of a compound with moments on an open d shell can be several times too narrow.", "Spin–orbit coupling takes the ground state's largest spin moment from 0.52 to 0.06 μB.", "The two runs' gaps are 0.75 eV with the coupling and 0.50 eV without it, and the gap that is given adds that change to the ground state's own.", "With spin–orbit coupling, Ir's spin density can point many ways within each atom, and r²SCAN has no unique form for that. The run with it takes the locally collinear form, which follows the spin's direction at each point. The gap and Ir's spin can depend strongly on that choice, and on the code. The projected form, which is the DFT code's default and takes only the spin along one axis, tends to give narrower gaps, and the multicollinear form wider ones. None is known to be the most accurate."]}, "run_times": {"this_property": ["r²SCAN relaxation in a fixed cell, 5 runs (8 atoms, 432 k-points, spin-polarised): from 10 s (3 steps) to 13 s (4 steps) on 16 vCPUs, summing to 57 s.", "r²SCAN single point with band energies, 3 runs (8 atoms, 432 k-points, spin-polarised): from 7 s (bands at 42 k-points) to 8 s (bands at 43 k-points) on 16 vCPUs (AMD EPYC), summing to 22 s.", "Together these used 21 vCPU-minutes."]}}